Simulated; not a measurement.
{"material": "amorphous Sr₀.₉Hf₀.₁O₁.₁ on monolayer WS₂", "family": "amorphous insulators on monolayer channels", "design": {"channel": "WS2", "host": "Sr", "guest": "Hf", "share": 0.1, "nitrogen": 0}, "what": "one periodic stack of partly crystallised Sr₀.₉Hf₀.₁O₁.₁ and monolayer WS₂, with two interfaces", "formula": "Hf5Sr47W12H8O61S24", "method": "A stack is periodic, with one perfect trigonal prismatic sheet of 12 formula units between the two faces of a film of the insulator. The film was melted and quenched alone by the learned potential PET-MAD, with every mass set to 25 u, and four hydrogens on each face, which extra anions balance (two H₂O in an oxide). Restraints kept it within 21 Å, the anions apart, and each hydrogen on an anion near its face. That potential, with D3's dispersion, laid the sheet on the film and set the stack's height. Then r²SCAN+rVV10 relaxed its atoms for up to about eight steps at Γ, and r²SCAN at one other k-point lined up the sheet and the film's middle by the potentials at their atoms. The insulator's edges are medians over 6 cells of the glass alone, which PET-MAD quenched and r²SCAN relaxed. They are from PBE0 with 1/ε∞ of exact exchange, in one snapshot of PET-MAD's zero-point and 300 K vibrations. The sheet is cut from the 2H crystal, as r²SCAN+rVV10 relaxes that. Its edges are the free sheet's in HSE06, each moved as spin–orbit coupling moves r²SCAN's. The code is our DFT code, but for the crystal, the spin–orbit shifts and the glass's ε∞, which are VASP's.", "check_against_measurements": {"summary": "This method failed its check, against 20 barriers for holes by photoemission on MoS₂ and WS₂ of one or more layers. A change of insulator was 1.31 eV off (root mean square), where 0.5 was allowed and predicting no change gives 1.28. The values were 1.0 eV off, and the worst, one each of TiO₂ and ZnO, 2.5 eV. Three changes of channel on silica were 0.95 eV off, against 0.57. Six conduction edges by internal photoemission were from 0.4 eV too low to 1.4 eV too high. These figures are from before hydrogen was tethered to the anions in the melt. The channel's gap, which the barrier for electrons subtracts, is unchecked, as are the density, the permittivity and the bonds.", "properties": {}}, "caveats": ["The barriers rest on the dipoles of the film's faces, which the potential and the assumed amount of hydrogen set, and the standard errors leave that out. The potential feels no long-range field, and nothing keeps a film unpolarised. So a stack's barriers are for the film's middle, between faces whose own can differ by 2 eV. An insulator that is grown on a sheet may meet it quite differently, and its screening of the sheet's gap isn't included.", "A stack has a gap if r²SCAN gives it over 0.3 eV at its one k-point. The others are averaged in, and the mean is unsound if they are the majority.", "By our own rule, a cell is partly crystallised if its cations' strongest Bragg peak is over half a perfect crystal's. Glassy ones have 0.15 to 0.4 of it, and some lie between.", "The hybrid's gaps of these glasses can miss those of real films by about 2 eV either way. Silica's is 9.9 eV against a measured 8.9 (Afanas'ev and Stesmans, 2000).", "The quick quench leaves defects in some films, such as molecules of water, or silicon with under four anions."], "this_stack": {"electron_barrier_ev": null, "hole_barrier_ev": null, "r2scan_gap_at_one_k_point_ev": 0.069}, "mean_of_all_stacks": {"electron_barrier_ev": null, "hole_barrier_ev": null, "percent_with_a_gap": 25.0}, "partly_crystallised": true, "strongest_bragg_peak_of_the_cations": 0.511, "closest_pair_across_without_hydrogen": {"atoms": "S–O", "angstrom": 3.04}, "hydrogens_on_no_anion": 0, "oxygens_with_two_or_more_hydrogens": 0, "quench_ps": 15.3, "structure_from_learned_potential": {"lattice_angstrom": [[10.97, 0.0, 0.0], [-5.485, 9.5, 0.0], [0.0, 0.0, 27.055]], "sites_fractional": [["W", 0.1438, 0.651, 0.0432], ["S", 0.8101, 0.318, 0.9856], ["S", 0.8107, 0.3178, 0.1013], ["W", 0.3105, 0.9853, 0.0435], ["S", 0.9779, 0.6515, 0.9857], ["S", 0.9774, 0.6512, 0.1013], ["W", 0.1432, 0.1498, 0.0427], ["S", 0.8114, 0.8177, 0.9869], ["S", 0.8097, 0.8169, 0.1011], ["W", 0.3116, 0.4846, 0.0422], ["S", 0.9758, 0.1498, 0.9852], ["S", 0.9777, 0.1518, 0.1011], ["W", 0.4746, 0.8142, 0.0441], ["S", 0.143, 0.4839, 0.9851], ["S", 0.1438, 0.4823, 0.0998], ["W", 0.478, 0.3177, 0.0426], ["S", 0.1441, 0.9834, 0.9854], ["S", 0.1445, 0.9859, 0.1013], ["W", 0.6428, 0.6495, 0.0432], ["S", 0.3108, 0.3166, 0.9846], ["S", 0.3105, 0.3178, 0.0996], ["W", 0.8113, 0.9847, 0.0438], ["S", 0.478, 0.6519, 0.9849], ["S", 0.4768, 0.6487, 0.1008], ["W", 0.6438, 0.1524, 0.0435], ["S", 0.3104, 0.8181, 0.986], ["S", 0.3096, 0.8178, 0.1013], ["W", 0.8105, 0.4841, 0.0434], ["S", 0.4781, 0.1506, 0.9852], ["S", 0.4776, 0.1527, 0.1011], ["W", 0.9794, 0.819, 0.0437], ["S", 0.645, 0.4846, 0.9851], ["S", 0.6432, 0.4833, 0.101], ["W", 0.9755, 0.3164, 0.043], ["S", 0.6409, 0.9804, 0.9876], ["S", 0.6422, 0.9845, 0.1003], ["O", 0.3532, 0.2447, 0.2151], ["Hf", 0.1916, 0.2863, 0.7336], ["Sr", 0.8542, 0.9927, 0.6452], ["Sr", 0.9236, 0.6728, 0.6854], ["O", 0.2355, 0.2305, 0.3214], ["O", 0.0772, 0.373, 0.7117], ["O", 0.6355, 0.8032, 0.5921], ["Sr", 0.8002, 0.9073, 0.879], ["O", 0.6906, 0.6411, 0.4085], ["Sr", 0.5567, 0.6648, 0.6749], ["O", 0.2663, 0.1453, 0.759], ["Hf", 0.7257, 0.7743, 0.3408], ["O", 0.5976, 0.8061, 0.834], ["Sr", 0.9986, 0.0789, 0.2951], ["O", 0.9759, 0.8492, 0.6153], ["O", 0.4807, 0.5384, 0.5339], ["O", 0.8097, 0.6763, 0.3028], ["Hf", 0.9357, 0.3659, 0.2743], ["Sr", 0.7407, 0.3448, 0.6352], ["O", 0.2181, 0.5538, 0.5407], ["O", 0.7056, 0.1308, 0.4691], ["O", 0.0552, 0.0531, 0.8664], ["O", 0.7526, 0.7914, 0.7378], ["Sr", 0.0331, 0.6365, 0.854], ["O", 0.2728, 0.6604, 0.8662], ["Sr", 0.7485, 0.9727, 0.2032], ["O", 0.4509, 0.75, 0.7429], ["O", 0.9104, 0.9507, 0.49], ["Sr", 0.178, 0.6341, 0.2036], ["O", 0.2955, 0.677, 0.3901], ["Sr", 0.1241, 0.7122, 0.3354], ["O", 0.994, 0.5234, 0.6385], ["Sr", 0.3081, 0.9452, 0.7719], ["O", 0.0578, 0.1118, 0.6956], ["O", 0.5504, 0.0295, 0.2264], ["O", 0.696, 0.0217, 0.6981], ["O", 0.6759, 0.5403, 0.6399], ["Sr", 0.9958, 0.9614, 0.7709], ["O", 0.0257, 0.3616, 0.4537], ["Sr", 0.4777, 0.9123, 0.8762], ["O", 0.5125, 0.5931, 0.3273], ["Sr", 0.7777, 0.6764, 0.5667], ["O", 0.9392, 0.4909, 0.2213], ["O", 0.706, 0.8858, 0.2839], ["Sr", 0.6651, 0.0804, 0.3113], ["O", 0.8865, 0.1894, 0.2415], ["O", 0.737, 0.1068, 0.8906], ["O", 0.9307, 0.2318, 0.3452], ["Sr", 0.8437, 0.2688, 0.7465], ["Sr", 0.333, 0.0344, 0.2563], ["O", 0.9656, 0.6598, 0.5165], ["Sr", 0.4747, 0.0796, 0.5159], ["O", 0.8433, 0.6977, 0.8754], ["Sr", 0.6443, 0.4567, 0.341], ["Sr", 0.7638, 0.5996, 0.79], ["O", 0.3573, 0.6796, 0.6274], ["Sr", 0.6371, 0.2497, 0.8447], ["O", 0.7656, 0.3376, 0.3099], ["Hf", 0.432, 0.6805, 0.5581], ["Sr", 0.2144, 0.6267, 0.7029], ["O", 0.5779, 0.0485, 0.7887], ["Sr", 0.5141, 0.3231, 0.7272], ["O", 0.1494, 0.5023, 0.2894], ["Sr", 0.1401, 0.6317, 0.4632], ["Sr", 0.4305, 0.7507, 0.3064], ["O", 0.3156, 0.9609, 0.5796], ["Sr", 0.4838, 0.6542, 0.4288], ["O", 0.8905, 0.3975, 0.8314], ["Sr", 0.0909, 0.3615, 0.62], ["O", 0.9597, 0.9468, 0.2121], ["Sr", 0.458, 0.3515, 0.5983], ["O", 0.4764, 0.8188, 0.5031], ["O", 0.3825, 0.0544, 0.8569], ["O", 0.0348, 0.7579, 0.7819], ["O", 0.8573, 0.1988, 0.5873], ["O", 0.6289, 0.8814, 0.3805], ["O", 0.3985, 0.9648, 0.3314], ["O", 0.7642, 0.4301, 0.7285], ["Hf", 0.6514, 0.9192, 0.7652], ["Sr", 0.3431, 0.4215, 0.2651], ["Sr", 0.2142, 0.0411, 0.6495], ["O", 0.3393, 0.3734, 0.4342], ["Sr", 0.2014, 0.3431, 0.5043], ["Sr", 0.8241, 0.3386, 0.4005], ["Sr", 0.1157, 0.9781, 0.5339], ["O", 0.2062, 0.2135, 0.5775], ["O", 0.1992, 0.345, 0.8051], ["Sr", 0.9293, 0.7718, 0.4363], ["O", 0.3655, 0.4193, 0.6979], ["Sr", 0.8658, 0.0681, 0.4199], ["O", 0.5361, 0.416, 0.8168], ["Sr", 0.3118, 0.2221, 0.8467], ["Sr", 0.4669, 0.9528, 0.6516], ["O", 0.8496, 0.0579, 0.7983], ["Sr", 0.7405, 0.9898, 0.5299], ["Sr", 0.8555, 0.3496, 0.5202], ["O", 0.5664, 0.2747, 0.4065], ["O", 0.1527, 0.7991, 0.2489], ["O", 0.4006, 0.6452, 0.2195], ["Sr", 0.9874, 0.2563, 0.8551], ["Sr", 0.9092, 0.6984, 0.2267], ["Sr", 0.4612, 0.9462, 0.4154], ["O", 0.9196, 0.9213, 0.3669], ["O", 0.4868, 0.1857, 0.6569], ["O", 0.2286, 0.8475, 0.6884], ["Sr", 0.3154, 0.1584, 0.3936], ["O", 0.6264, 0.3324, 0.5424], ["Sr", 0.5736, 0.4324, 0.4679], ["Sr", 0.1391, 0.7142, 0.5867], ["O", 0.2664, 0.9768, 0.458], ["O", 0.966, 0.5892, 0.3992], ["Sr", 0.1748, 0.4012, 0.3739], ["Sr", 0.4177, 0.5808, 0.8097], ["H", 0.5918, 0.1122, 0.2057], ["H", 0.4617, 0.6661, 0.1916], ["H", 0.3672, 0.2553, 0.1801], ["H", 0.0347, 0.9983, 0.1892], ["H", 0.7812, 0.6376, 0.9009], ["H", 0.7467, 0.1431, 0.9235], ["H", 0.0854, 0.0054, 0.889], ["H", 0.2664, 0.6205, 0.8985]]}, "structure_after_r2scan": {"lattice_angstrom": [[10.97, 0.0, 0.0], [-5.485, 9.5, 0.0], [0.0, 0.0, 27.055]], "sites_fractional": [["W", 0.0805, 0.6032, 0.045], ["S", 0.7481, 0.2735, 0.988], ["S", 0.7485, 0.2721, 0.1039], ["W", 0.2503, 0.9411, 0.0444], ["S", 0.9152, 0.6045, 0.9872], ["S", 0.916, 0.6055, 0.1035], ["W", 0.083, 0.1044, 0.045], ["S", 0.7486, 0.7718, 0.9877], ["S", 0.7482, 0.7705, 0.1032], ["W", 0.2475, 0.4374, 0.0444], ["S", 0.9164, 0.1051, 0.9878], ["S", 0.9165, 0.106, 0.103], ["W", 0.4142, 0.7691, 0.045], ["S", 0.0805, 0.4373, 0.9865], ["S", 0.0825, 0.4383, 0.1033], ["W", 0.4157, 0.2705, 0.0448], ["S", 0.0821, 0.938, 0.9866], ["S", 0.0836, 0.9382, 0.1027], ["W", 0.581, 0.605, 0.0448], ["S", 0.2489, 0.2707, 0.9865], ["S", 0.2491, 0.2719, 0.1027], ["W", 0.7485, 0.938, 0.0456], ["S", 0.4147, 0.6041, 0.9864], ["S", 0.4132, 0.6022, 0.1027], ["W", 0.5809, 0.1061, 0.0455], ["S", 0.2482, 0.7716, 0.9868], ["S", 0.2481, 0.7729, 0.1017], ["W", 0.7493, 0.4392, 0.0457], ["S", 0.4165, 0.1057, 0.9863], ["S", 0.4149, 0.1054, 0.1035], ["W", 0.9161, 0.7715, 0.045], ["S", 0.5829, 0.4386, 0.987], ["S", 0.5819, 0.439, 0.1028], ["W", 0.9153, 0.2728, 0.0455], ["S", 0.5802, 0.9368, 0.9883], ["S", 0.5798, 0.9375, 0.1028], ["O", 0.4366, 0.3084, 0.2146], ["Hf", 0.2022, 0.292, 0.735], ["Sr", 0.869, 0.0088, 0.6432], ["Sr", 0.9356, 0.6833, 0.6841], ["O", 0.2668, 0.2291, 0.31], ["O", 0.0918, 0.3796, 0.7102], ["O", 0.6493, 0.8147, 0.5917], ["Sr", 0.8058, 0.8986, 0.8779], ["O", 0.7129, 0.6571, 0.406], ["Sr", 0.5708, 0.6732, 0.6742], ["O", 0.2767, 0.1481, 0.7594], ["Hf", 0.7478, 0.7958, 0.3426], ["O", 0.6032, 0.8012, 0.8334], ["Sr", 0.0106, 0.0926, 0.2923], ["O", 0.9912, 0.8625, 0.6152], ["O", 0.4996, 0.5553, 0.5295], ["O", 0.8257, 0.7007, 0.3], ["Hf", 0.9682, 0.3868, 0.2688], ["Sr", 0.7587, 0.358, 0.6341], ["O", 0.2341, 0.5637, 0.5404], ["O", 0.7241, 0.1473, 0.4686], ["O", 0.0627, 0.053, 0.8686], ["O", 0.7565, 0.7915, 0.7401], ["Sr", 0.0387, 0.6329, 0.8531], ["O", 0.2773, 0.6555, 0.8622], ["Sr", 0.7338, 0.9742, 0.2077], ["O", 0.461, 0.761, 0.7412], ["O", 0.9307, 0.9723, 0.4895], ["Sr", 0.2265, 0.6701, 0.2094], ["O", 0.32, 0.6966, 0.3902], ["Sr", 0.1634, 0.7562, 0.3378], ["O", 0.0101, 0.5374, 0.6379], ["Sr", 0.3084, 0.9418, 0.7727], ["O", 0.0693, 0.1179, 0.696], ["O", 0.5737, 0.0734, 0.2301], ["O", 0.7098, 0.0295, 0.6998], ["O", 0.6913, 0.5517, 0.6383], ["Sr", 0.0016, 0.965, 0.7695], ["O", 0.0496, 0.3799, 0.4499], ["Sr", 0.4798, 0.9035, 0.8734], ["O", 0.5304, 0.6131, 0.3264], ["Sr", 0.7958, 0.6914, 0.5652], ["O", 0.9845, 0.5176, 0.214], ["O", 0.727, 0.9206, 0.2898], ["Sr", 0.6837, 0.118, 0.3144], ["O", 0.9089, 0.2074, 0.2364], ["O", 0.7354, 0.0897, 0.895], ["O", 0.9618, 0.2628, 0.3399], ["Sr", 0.8594, 0.2744, 0.7461], ["Sr", 0.3537, 0.0764, 0.2602], ["O", 0.9926, 0.6889, 0.5157], ["Sr", 0.4966, 0.0942, 0.521], ["O", 0.8457, 0.6892, 0.8771], ["Sr", 0.6598, 0.4751, 0.3325], ["Sr", 0.7725, 0.599, 0.7889], ["O", 0.3706, 0.6861, 0.6273], ["Sr", 0.6426, 0.2447, 0.845], ["O", 0.8038, 0.3758, 0.303], ["Hf", 0.4482, 0.6922, 0.5576], ["Sr", 0.2255, 0.6337, 0.7014], ["O", 0.5765, 0.0434, 0.7907], ["Sr", 0.5241, 0.321, 0.7271], ["O", 0.185, 0.523, 0.2844], ["Sr", 0.1671, 0.6522, 0.4639], ["Sr", 0.4603, 0.7797, 0.3102], ["O", 0.3277, 0.9721, 0.5815], ["Sr", 0.5064, 0.6696, 0.4296], ["O", 0.8947, 0.3919, 0.8336], ["Sr", 0.1095, 0.3751, 0.6171], ["O", 0.9468, 0.9439, 0.2074], ["Sr", 0.4801, 0.367, 0.5944], ["O", 0.488, 0.8336, 0.5044], ["O", 0.3846, 0.0515, 0.8625], ["O", 0.0399, 0.7592, 0.7822], ["O", 0.8702, 0.2113, 0.5867], ["O", 0.65, 0.8962, 0.3845], ["O", 0.416, 0.9901, 0.3351], ["O", 0.7761, 0.4335, 0.7271], ["Hf", 0.6585, 0.9213, 0.7653], ["Sr", 0.3682, 0.4448, 0.264], ["Sr", 0.2255, 0.0503, 0.6499], ["O", 0.3621, 0.389, 0.429], ["Sr", 0.2256, 0.3592, 0.5011], ["Sr", 0.8614, 0.3785, 0.3948], ["Sr", 0.1353, 0.9962, 0.533], ["O", 0.2247, 0.2318, 0.5771], ["O", 0.2012, 0.3413, 0.8064], ["Sr", 0.9486, 0.7917, 0.4365], ["O", 0.3871, 0.4381, 0.7096], ["Sr", 0.8918, 0.0948, 0.4191], ["O", 0.549, 0.409, 0.8181], ["Sr", 0.3196, 0.2238, 0.8463], ["Sr", 0.4799, 0.9575, 0.6536], ["O", 0.8555, 0.0587, 0.7996], ["Sr", 0.7545, 0.0009, 0.5286], ["Sr", 0.8735, 0.3601, 0.5175], ["O", 0.602, 0.2991, 0.3971], ["O", 0.1813, 0.8296, 0.2498], ["O", 0.4705, 0.7114, 0.2169], ["Sr", 0.9896, 0.2478, 0.8563], ["Sr", 0.9371, 0.7152, 0.2272], ["Sr", 0.4914, 0.9696, 0.4191], ["O", 0.942, 0.9426, 0.367], ["O", 0.5017, 0.1962, 0.6528], ["O", 0.2403, 0.857, 0.6888], ["Sr", 0.3447, 0.1732, 0.3891], ["O", 0.6487, 0.3508, 0.54], ["Sr", 0.5933, 0.441, 0.4626], ["Sr", 0.1551, 0.7269, 0.5863], ["O", 0.3052, 0.017, 0.4613], ["O", 0.003, 0.6239, 0.3993], ["Sr", 0.2033, 0.4285, 0.3719], ["Sr", 0.4277, 0.5798, 0.8031], ["H", 0.628, 0.1659, 0.2156], ["H", 0.5209, 0.6762, 0.198], ["H", 0.4708, 0.3122, 0.1816], ["H", 0.0218, 0.0097, 0.1865], ["H", 0.7669, 0.6154, 0.8949], ["H", 0.7459, 0.1321, 0.927], ["H", 0.0967, 0.0004, 0.8869], ["H", 0.2714, 0.601, 0.8911]]}, "definitions": "The barrier for holes is the channel's valence edge less the insulator's, and that for electrons is the insulator's conduction edge less the channel's. By our own rule, the glass's valence edge passes over one filled level for every 20 anions, which in oxides usually puts it 0.2 to 0.7 eV under the highest, and with nitrogen can put it further. Its conduction edge passes over up to as many empty levels that are spread over fewer than ten atoms.", "notes_on_the_results": {"why_null": "Most of this design's stacks have no gap, so charge can cross their interfaces and pin the line-up. The mean barriers are left null, as are those of each stack with no gap."}, "run_times": ["r²SCAN and HSE06 on the channel in our DFT code, 2 runs (3 to 12 atoms): 22 to 28 s each on 16 vCPUs (AMD EPYC, Intel Xeon).", "melt, quench and vibrations of the glass with PET-MAD, 6 runs (101 atoms): 1,676 to 2,300 s each on 4 vCPUs (AMD EPYC).", "r²SCAN relaxation of the glass in our DFT code, 6 runs (101 atoms): 177 to 841 s each on 16 vCPUs (AMD EPYC, Intel Xeon).", "levels of the glass in our DFT code, once with HSE06 and twice with dielectric-dependent PBE0, 6 runs (101 atoms): 343 to 784 s each on 16 vCPUs (AMD EPYC).", "melt and quench of the film with PET-MAD, 16 runs (121 atoms): 1,746 to 2,391 s each on 4 vCPUs (AMD EPYC).", "relaxation of the sheet on the film with PET-MAD and D3, 16 runs (157 atoms): 181 to 822 s each on 4 vCPUs (AMD EPYC, Intel Xeon).", "r²SCAN+rVV10 relaxation of the stack in our DFT code, 16 runs (157 atoms): 100 to 412 s each on 16 vCPUs (AMD EPYC, Intel Xeon)."]}